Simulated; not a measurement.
{"material": "amorphous SiO₂/largely crystalline HfO₂ with an oxide layer of 50% U and 50% Zr", "family": "dipole layers between amorphous silica and largely crystalline hafnia", "design": {"dopant": "U", "codopant": "Zr", "share": 50}, "added_cations_1e14_per_cm2": {"U": 3.63, "Zr": 3.63}, "method": "Learned potentials made this structure. NEP89 quenched the two films, and PET-MAD relaxed them, and then, with every mass set to 25 u, melted the middle of the stack at 5000 K, held it at 3200 K for 4.5 ps, cooled it to 1400 K in 9 ps and then to 100 K, and relaxed it. r²SCAN at 500 eV (PAW, Γ point, dipole correction) then relaxed it for up to 12 steps, towards 0.12 eV/Å. Atoms tagged 0 stayed where the potentials put them, and those tagged 2 moved as one body. The undoped stacks' and crystalline oxides' values were calculated beforehand in the DFT code, with the same PAW files. A threshold shift is the vacuum step of a blank, which is the same stack with a layer of HfO₂, less this stack's.", "check_against_measurements": "This method missed its check: for six elements, differences between mean shifts were 0.32 V off, where 0.25 was allowed and predicting no change gives 0.44. That supports a large change's direction, and not its size. The other quantities are unchecked. No measured shift was compared for U. No measured shift was compared for Zr.", "limits": "There is no silicon channel, gate metal or fixed charge, and the layer was put at the interface by hand. The potentials have no explicit long-range electrostatics. PET-MAD's energies favour large dipoles more than r²SCAN's do, so it probably exaggerates differences between layers. The slab's free faces can set its gap. The melt's height is fixed by an assumed volume for each oxide, which the added thickness mostly repeats.", "note": "This is one small glass. Its step scatters from glass to glass by 0.6 to 1.2 V, depending on the layer, so only the mean of many is a prediction. A state's shares are as the DFT code divides it among the atoms, and another division would give other shares.", "zero_of_the_shifts": "The blank only adds HfO₂ to HfO₂, which should shift nothing, yet its vacuum step lies 0.26 ± 0.05 V from that of the stack with no layer, for an unknown cause. So the zero of these shifts is unsure by about that much, and those from the blank were mostly more negative than the measured ones. This layer's mean shift is negative from the blank and positive from the stack with no layer, so the calculation doesn't show which way it moves a threshold.", "threshold_shift_of_all_cells_V": {"mean": -0.184, "standard_error": 0.067, "cells": 123, "mean_from_the_stack_with_no_layer": 0.084}, "r2SCAN": {"vacuum_step_hafnia_less_silica_eV": -2.335, "slab_gap_eV": 1.198, "highest_filled_state_shares": {"O": 0.94, "Si": 0.02, "Hf": 0.0, "Zr": 0.03, "U": 0.0}, "lowest_empty_state_shares": {"O": 0.1, "Si": 0.0, "Hf": 0.0, "Zr": 0.0, "U": 0.9}, "threshold_shift_V": 1.568, "largest_force_left_eV_per_angstrom": 0.411, "dopants": {"U": {"effective_coordination_number": 4.19, "oxygen_bond_angstrom": 2.002, "share_of_its_oxygens_on_Si": 0.06, "share_of_its_oxygens_on_Hf": 0.61}, "Zr": {"effective_coordination_number": 5.03, "oxygen_bond_angstrom": 2.084, "share_of_its_oxygens_on_Si": 0.5, "share_of_its_oxygens_on_Hf": 0.33}}, "Si_O_Si_bridges": 42, "oxygens_on_one_Si": 12, "O_O_bonds": 0}, "structure_from_the_learned_potentials": {"cell_angstrom": [10.5, 10.5, 30.0], "elements": "O Si Si O O Si Si O O Si O O O O O O Si Si O O O O O Si O O O O O Si O O Si Si Si O O O O O Si O Si O O Si O Si O O O O O O Si Si Si O Si O Si O O O O O Si Si Si O O O O O Hf O O O O O Hf O Hf O Hf O O O O Hf O O O O O Hf O Hf Hf O Hf O O Hf Hf O O O O Hf O O Hf O O Hf Hf O Hf Hf O Hf Hf O O O Hf O O O O Hf O Hf O O Hf Hf O O O O O O O Zr O O O Zr O U O O O O O O U O O O Zr O O O U O Zr O U O", "tags": "1000100101101101111100110000111110100111001011001001100111001011001001112222122121212212112222211222212112121122122112121111112121122112221111111111111111111111111111111111", "positions_angstrom": [[2.498, 9.721, 12.218], [0.858, 0.258, 6.604], [0.683, 7.931, 6.256], [0.767, 7.976, 7.886], [2.166, 4.51, 12.658], [5.648, 7.048, 6.511], [1.409, 3.101, 6.669], [1.482, 8.452, 14.92], [6.904, 7.275, 5.459], [3.349, 0.522, 11.675], [9.846, 9.161, 12.752], [8.52, 2.298, 8.132], [3.318, 1.312, 13.102], [4.937, 0.17, 11.318], [2.857, 6.079, 7.976], [8.666, 1.551, 16.228], [4.583, 7.539, 13.91], [9.769, 3.675, 11.44], [8.749, 7.775, 10.93], [2.273, 8.465, 9.594], [10.346, 3.455, 6.411], [1.143, 9.414, 5.722], [5.156, 7.688, 12.381], [9.182, 9.266, 11.287], [4.306, 6.373, 5.855], [8.108, 4.556, 6.91], [7.948, 8.412, 7.543], [8.141, 2.042, 5.659], [7.836, 10.222, 11.368], [7.656, 2.604, 9.489], [9.412, 5.258, 11.225], [2.229, 6.052, 10.536], [5.272, 6.583, 11.205], [8.178, 8.204, 5.922], [6.398, 0.071, 10.626], [1.36, 10.481, 8.127], [1.685, 6.778, 5.728], [3.124, 3.628, 10.283], [6.314, 9.381, 9.521], [4.05, 8.945, 14.478], [8.206, 0.493, 6.212], [6.148, 6.028, 7.659], [2.404, 5.187, 14.117], [6.993, 0.261, 7.307], [5.788, 6.849, 14.776], [10.295, 1.438, 15.907], [1.627, 2.932, 8.256], [8.802, 3.104, 6.735], [10.254, 9.603, 10.056], [5.395, 8.51, 7.24], [6.852, 3.969, 9.161], [8.576, 2.793, 10.795], [4.517, 7.088, 9.845], [9.749, 0.4, 6.726], [2.838, 5.842, 6.382], [1.925, 2.64, 9.858], [8.36, 6.294, 10.579], [6.809, 6.141, 10.992], [6.639, 9.308, 7.976], [1.596, 1.596, 6.036], [2.998, 4.848, 11.315], [2.412, 4.269, 6.096], [0.992, 3.045, 19.156], [6.591, 1.474, 9.852], [9.667, 7.594, 5.733], [8.064, 9.692, 5.217], [2.94, 6.978, 9.402], [0.899, 9.18, 8.977], [7.376, 5.182, 8.227], [8.47, 6.066, 8.984], [0.595, 3.112, 10.686], [2.514, 1.202, 10.401], [4.734, 6.627, 22.971], [4.404, 8.376, 24.782], [3.255, 10.127, 24.356], [7.213, 4.877, 24.736], [0.506, 8.128, 17.319], [9.657, 8.38, 24.779], [7.255, 10.13, 22.776], [6.129, 6.776, 19.251], [0.592, 1.377, 23.25], [0.585, 0.526, 14.832], [5.848, 4.876, 23.258], [0.88, 8.265, 21.143], [3.258, 3.126, 24.354], [1.96, 4.882, 24.732], [3.485, 4.82, 20.835], [7.261, 6.621, 22.774], [6.249, 1.567, 17.477], [7.497, 10.06, 20.633], [4.731, 3.127, 22.963], [4.73, 10.129, 22.972], [9.983, 6.63, 22.966], [1.959, 1.377, 24.722], [9.656, 4.882, 24.783], [2.412, 10.246, 20.703], [3.41, 8.391, 20.79], [8.511, 6.627, 24.359], [5.846, 1.379, 23.261], [9.654, 1.373, 24.778], [8.51, 3.128, 24.364], [8.674, 4.796, 20.702], [2.006, 3.131, 22.77], [2.373, 3.149, 20.676], [10.271, 1.268, 19.332], [7.262, 3.127, 22.778], [8.728, 1.26, 20.803], [9.982, 3.131, 22.974], [3.506, 1.548, 20.882], [10.251, 8.384, 19.434], [9.976, 10.127, 22.961], [7.215, 8.376, 24.728], [5.075, 4.992, 19.324], [2.006, 10.124, 22.769], [2.01, 6.626, 22.77], [7.65, 3.024, 20.719], [7.516, 6.705, 20.673], [4.4, 1.381, 24.782], [7.105, 6.249, 16.021], [3.258, 6.626, 24.357], [0.966, 5.712, 14.738], [4.706, 8.395, 19.211], [5.035, 1.43, 19.246], [9.371, 4.886, 17.368], [0.856, 4.89, 21.019], [3.567, 6.24, 16.44], [0.597, 4.881, 23.255], [3.035, 1.55, 16.363], [1.963, 8.379, 24.726], [0.932, 1.406, 21.104], [8.714, 8.468, 20.853], [8.51, 10.126, 24.358], [7.212, 1.381, 24.737], [2.365, 6.598, 20.691], [6.154, 8.434, 21.143], [4.403, 4.873, 24.777], [0.596, 8.38, 23.251], [5.844, 8.378, 23.258], [7.256, 7.95, 17.076], [3.822, 10.336, 19.23], [3.66, 6.525, 19.058], [6.157, 4.972, 21.111], [0.467, 1.316, 17.393], [6.256, 9.94, 18.991], [2.946, 4.028, 15.128], [10.069, 8.352, 14.546], [4.52, 5.234, 11.685], [3.529, 8.59, 17.54], [9.077, 9.466, 15.777], [2.514, 10.234, 14.15], [3.336, 6.478, 13.864], [2.26, 3.106, 16.886], [7.792, 4.227, 15.464], [1.044, 6.67, 19.162], [0.253, 3.03, 15.617], [6.225, 4.892, 17.395], [6.319, 10.098, 15.562], [1.55, 4.792, 17.414], [7.487, 10.033, 16.923], [6.164, 1.313, 21.002], [6.3, 3.239, 19.287], [3.756, 3.143, 18.764], [9.693, 4.576, 14.75], [8.84, 2.889, 18.882], [9.765, 3.599, 13.052], [8.901, 10.077, 18.76], [10.175, 4.914, 19.109], [9.01, 6.709, 19.174], [7.438, 3.172, 17.261], [8.906, 6.599, 14.907], [2.166, 7.275, 16.859], [0.955, 10.076, 19.344]]}, "structure_after_r2SCAN": {"cell_angstrom": [10.5, 10.5, 30.0], "elements": "O Si Si O O Si Si O O Si O O O O O O Si Si O O O O O Si O O O O O Si O O Si Si Si O O O O O Si O Si O O Si O Si O O O O O O Si Si Si O Si O Si O O O O O Si Si Si O O O O O Hf O O O O O Hf O Hf O Hf O O O O Hf O O O O O Hf O Hf Hf O Hf O O Hf Hf O O O O Hf O O Hf O O Hf Hf O Hf Hf O Hf Hf O O O Hf O O O O Hf O Hf O O Hf Hf O O O O O O O Zr O O O Zr O U O O O O O O U O O O Zr O O O U O Zr O U O", "tags": "1000100101101101111100110000111110100111001011001001100111001011001001112222122121212212112222211222212112121122122112121111112121122112221111111111111111111111111111111111", "positions_angstrom": [[2.675, 9.78, 12.278], [0.858, 0.258, 6.604], [0.683, 7.931, 6.256], [0.767, 7.976, 7.886], [2.418, 4.515, 12.66], [5.648, 7.048, 6.511], [1.409, 3.101, 6.669], [1.871, 8.497, 14.711], [6.904, 7.275, 5.459], [3.441, 0.59, 11.638], [9.926, 9.275, 12.756], [8.52, 2.298, 8.132], [3.483, 1.419, 13.053], [5.005, 0.207, 11.293], [2.857, 6.079, 7.976], [9.111, 1.722, 16.139], [4.935, 7.612, 13.754], [9.858, 3.748, 11.406], [8.849, 7.792, 10.962], [2.259, 8.462, 9.616], [10.346, 3.455, 6.411], [1.143, 9.414, 5.722], [5.367, 7.784, 12.203], [9.233, 9.301, 11.292], [4.306, 6.373, 5.855], [8.108, 4.556, 6.91], [7.948, 8.412, 7.543], [8.141, 2.042, 5.659], [7.878, 10.223, 11.397], [7.703, 2.635, 9.5], [9.513, 5.315, 11.148], [2.304, 6.05, 10.537], [5.378, 6.637, 11.054], [8.178, 8.204, 5.922], [6.466, 0.078, 10.623], [1.36, 10.481, 8.127], [1.685, 6.778, 5.728], [3.22, 3.625, 10.224], [6.371, 9.38, 9.534], [4.463, 9.008, 14.404], [8.206, 0.493, 6.212], [6.148, 6.028, 7.659], [2.836, 5.211, 14.053], [6.993, 0.261, 7.307], [6.217, 6.931, 14.523], [10.709, 1.579, 15.781], [1.627, 2.932, 8.256], [8.802, 3.104, 6.735], [10.277, 9.647, 10.058], [5.395, 8.51, 7.24], [6.852, 3.969, 9.161], [8.654, 2.859, 10.79], [4.541, 7.142, 9.757], [9.749, 0.4, 6.726], [2.838, 5.842, 6.382], [1.983, 2.664, 9.833], [8.46, 6.34, 10.494], [6.899, 6.172, 10.849], [6.639, 9.308, 7.976], [1.596, 1.596, 6.036], [3.137, 4.854, 11.243], [2.412, 4.269, 6.096], [1.532, 3.17, 19.048], [6.678, 1.48, 9.874], [9.667, 7.594, 5.733], [8.064, 9.692, 5.217], [2.952, 6.994, 9.374], [0.899, 9.18, 8.977], [7.376, 5.182, 8.227], [8.533, 6.072, 8.91], [0.695, 3.171, 10.7], [2.552, 1.223, 10.398], [5.565, 6.771, 22.793], [5.234, 8.521, 24.604], [4.086, 10.271, 24.178], [8.043, 5.021, 24.558], [0.872, 8.171, 17.062], [10.488, 8.524, 24.601], [8.086, 10.275, 22.598], [6.735, 6.936, 19.213], [1.422, 1.521, 23.072], [0.737, 0.36, 14.841], [6.679, 5.02, 23.08], [1.691, 8.439, 20.907], [4.089, 3.271, 24.176], [2.791, 5.027, 24.554], [4.211, 4.937, 20.628], [8.092, 6.765, 22.596], [6.7, 1.746, 17.245], [8.221, 10.21, 20.469], [5.562, 3.271, 22.785], [5.56, 10.274, 22.794], [10.813, 6.775, 22.788], [2.79, 1.521, 24.544], [10.487, 5.027, 24.605], [3.106, 10.284, 20.46], [4.203, 8.505, 20.436], [9.342, 6.772, 24.181], [6.677, 1.524, 23.083], [10.485, 1.517, 24.6], [9.34, 3.272, 24.186], [9.458, 4.932, 20.531], [2.837, 3.275, 22.592], [3.045, 3.259, 20.471], [10.863, 1.382, 19.236], [8.092, 3.272, 22.6], [9.431, 1.466, 20.716], [10.813, 3.275, 22.796], [4.212, 1.621, 20.713], [10.915, 8.534, 19.194], [10.806, 10.272, 22.783], [8.046, 8.521, 24.55], [5.745, 5.182, 19.196], [2.837, 10.268, 22.591], [2.841, 6.771, 22.592], [8.27, 3.198, 20.53], [8.224, 6.897, 20.516], [5.231, 1.526, 24.604], [7.453, 6.573, 15.916], [4.089, 6.77, 24.179], [1.464, 5.748, 14.804], [5.284, 8.5, 18.597], [5.613, 1.545, 19.158], [9.964, 4.911, 17.16], [1.631, 5.032, 20.825], [4.019, 6.358, 16.224], [1.428, 5.026, 23.077], [3.372, 1.506, 16.017], [2.793, 8.523, 24.548], [1.672, 1.515, 20.918], [9.502, 8.598, 20.653], [9.34, 10.271, 24.18], [8.043, 1.526, 24.559], [3.092, 6.755, 20.457], [7.034, 8.587, 21.035], [5.233, 5.017, 24.599], [1.426, 8.525, 23.073], [6.675, 8.523, 23.08], [6.818, 8.256, 16.98], [4.411, 10.47, 18.874], [4.307, 6.612, 18.761], [6.967, 5.051, 20.936], [0.974, 1.536, 17.228], [6.85, 10.186, 18.885], [3.475, 4.067, 15.039], [10.426, 8.682, 14.556], [4.656, 5.282, 11.564], [3.771, 8.694, 17.292], [9.217, 9.364, 15.995], [2.925, 10.308, 14.177], [3.714, 6.524, 13.752], [2.73, 3.078, 16.716], [8.206, 4.47, 15.38], [1.68, 6.801, 18.953], [0.753, 3.072, 15.329], [6.754, 5.144, 17.281], [6.891, 10.489, 15.167], [2.081, 4.8, 17.287], [7.72, 10.358, 16.764], [6.893, 1.494, 20.848], [6.865, 3.374, 19.076], [4.237, 3.136, 18.558], [10.098, 4.761, 14.692], [9.397, 3.045, 18.724], [9.936, 3.745, 13.028], [9.483, 10.284, 18.677], [10.806, 5.024, 18.929], [9.617, 6.819, 18.916], [7.956, 3.397, 17.122], [9.322, 6.842, 14.933], [2.528, 7.272, 16.575], [1.585, 10.222, 19.118]]}, "run_times": ["melt and quench of 2 cells with the learned potential PET-MAD, 64 runs (172 atoms): 4,223 to 6,069 s each on 4 vCPUs (AMD EPYC).", "r²SCAN relaxation, 127 runs (172 atoms): 439 to 5,403 s each on 16 vCPUs (AMD EPYC, Intel Xeon).", "HSE06 single point, 4 runs (172 atoms): 706 to 1,193 s each on 16 vCPUs (AMD EPYC, Intel Xeon)."]}